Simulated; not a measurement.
{"formula": "LaAg3P2S8", "space_group": "C2/c", "property": "point defect", "of": {"defect": "Cl on S's site", "site": ["S", "8f", 0.1391, 0.2494, 0.3094]}, "method": {"name": "HSE06 supercell at one k-point, with the atoms held where r²SCAN left them after a search in PBEsol, and corrected for its size", "program": "VASP 6.6.1, with our DFT code for the band gap and the permittivities, and pydefect 0.10.1 for the correction"}, "notes": ["Only the nearest neighbours are listed, so longer bonds may be left out.", "The remaining notes are on the crystal's structure and ground state.", "r²SCAN puts Cu's and Ag's filled d levels too high, so such a compound's gap is typically 0.6 to 1.1 eV too narrow, and can close."], "caution": "Some of these results are doubtful; see the notes after them.", "structure": {"cell": {"a": 16.995, "b": 9.477, "c": 9.63, "beta": 123.26}, "sites": [["Ag", "4e", 0, 0.0688, 0.25], ["Ag", "8f", 0.1488, 0.1105, 0.7663], ["La", "4e", 0, 0.4631, 0.25], ["P", "8f", 0.1003, 0.2504, 0.0679], ["S", "8f", 0.0402, 0.3131, 0.5756], ["S", "8f", 0.1256, 0.0516, 0.0173], ["S", "8f", 0.1391, 0.2494, 0.3094], ["S", "8f", 0.172, 0.3988, 0.0269]], "relaxed_in": "r²SCAN", "starting_structure": "a guess, made by putting other elements into another crystal's structure, and relaxing or resizing it with learned potentials"}, "values": {"host_band_gap_eV": 3.04, "stable_charges": [1, -1], "further_charges_may_be_stable": true, "transition_levels": [{"charges": "+1/-1", "above_valence_band_eV": 1.54, "below_conduction_band_eV": 1.49}]}, "ground_state": {"method": "r²SCAN", "program": "our DFT code", "energy_above_hull_meV_per_atom": 12, "magnetic_order": "none"}, "notes_on_the_results": {"notes": ["Charges from +1 to −1 were calculated, in a supercell of 56 atoms whose images lie 9.5 Å apart. There, at one mean-value k-point, away from Γ, VASP relaxed 13 defect structures with PBEsol, and then, with r²SCAN, the best at each charge that the defect held. A relaxation stops, often at its first step in the second functional, once it is predicted to gain under 4 meV more in the first or 8 meV in the second, and that gain is counted. One that runs out of steps may have up to 50 meV left. The size correction (after Kumagai and Oba) uses a static permittivity of 7.1 to 12.4 by axis. Of three sites it is on the one that is lowest at a charge of +1, by 0.03 and 0.22 eV in PBEsol. Its other charges were started only there, and on another site its levels may differ. Of the four sites that S has, only three were calculated.", "VASP then ran HSE06 on four of the defect's structures and on the perfect cell, with the atoms held. Those are the states that were stable in r²SCAN or might become so, and the hybrid hasn't tested any other charge. The valence-band top is the perfect cell's highest level, moved by r²SCAN's step from its k-point to the true top, and the gap of 3.0 eV is HSE06's by our DFT code.", "As the Fermi level rises through the gap, the defect's charge goes from +1 to −1. (+1/−1) lies 1.54 eV above the valence-band top and 1.49 eV below the conduction-band bottom. It takes more than one electron at once, but there the charge 0 lies 0.07 eV higher, so near that a negative U isn't shown.", "Counting from the valence-band top, the study from r²SCAN's energies, in the same gap, has (+1/−1) at 1.49 eV.", "At a charge of +1, it has 1 P at 2.16 Å and 1 La at 3.00 Å, where S had 1 P at 2.04 Å, 1 Ag at 2.71 Å and 1 La at 2.92 Å (of which 1 Ag is now 3.35 Å away), and lies 0.3 Å off the site. At a charge of −1, it has 1 La at 2.73 Å, 1 Ag at 2.83 Å, 3 S at 3.04 to 3.21 Å and 1 P at 3.15 Å, where S had 1 P at 2.04 Å, 1 Ag at 2.71 Å and 1 La at 2.92 Å, and lies 1.0 Å off the site.", "Much of the conduction-band bottom lies on La, whose 4f levels r²SCAN misplaces, so the defect's levels are less sure than usual.", "HSE06 often makes so wide a gap too narrow, by a few tenths of an eV or, in the widest, by over 2 eV, so levels may lie further from one edge or both than is given, and one just inside the true gap may be missed."], "on_the_method": {"known_error": "Twenty donors' levels were 0.13 eV from measured ones on average, but the eight deeper than 0.1 eV were 0.3 off and the worst 1.2."}}, "run_times": {"this_property": ["Our DFT code, r²SCAN single point (28 atoms, 16 k-points): 10 s on 4 vCPUs (AMD EPYC).", "Our DFT code, HSE06 single point with band energies (28 atoms, 16 k-points, bands at 4 k-points): 3.6 min on 32 vCPUs (Intel Xeon).", "Our DFT code, r²SCAN single point with band energies (28 atoms, 3×3×3 k-mesh, bands at 4 k-points): 15 s on 16 vCPUs (Intel Xeon).", "Our DFT code, r²SCAN DFPT Γ-point phonons, permittivity and Born charges with their ground state (28 atoms, 3×3×3 k-mesh, further k-points of its own for the field's response): 4.0 min on 16 vCPUs (Intel Xeon).", "pydefect, finite-size charge corrections, 18 runs: 2 to 4 s each on 4 vCPUs, summing to 44 s.", "Its runs, timed or not, include those on the perfect crystal, and the semilocal search for the defect's structures."]}}